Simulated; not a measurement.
{"formula": "BiSnIrO6", "space_group": "P-31c", "property": "electric field gradients and quadrupole couplings", "method": {"name": "r²SCAN", "program": "dft", "known_error": "In our tests on 74 crystals, none a known magnet or with a U, 83 quadrupole couplings lay typically 10% from the measured ones, but small ones can be far off, and in four salts with nearly degenerate d orbitals Fe's Mössbauer splittings were mostly 1.6 to 3 times too large."}, "notes": ["The gradients are for atoms at rest. Vzz is the tensor's principal value of largest size. A coupling is the size of eQVzz/h, for the isotope's tabulated quadrupole moment Q (Stone, IAEA, INDC(NDS)-0833, 2021, and for Bi arXiv:2503.19488). The gradients are calculated with harder PAW data than usual, which can change the gradients at elements other than Bi by about a tenth.", "Spin–orbit coupling is left out, which can move the gradients at and beside Bi, Sn and Ir. In our tests it moved some heavy elements' by next to nothing, and Bi's in Bi₂Se₃ by over half.", "The gradients are those of the magnetic state, whose order, uneven filling of the orbitals or slight distortion can give a site a gradient or an asymmetry that the structure's symmetry forbids. Where it makes a site's atoms differ, the largest is given. An NQR line leaves out the hyperfine field of that order, which would split it.", "The remaining notes are on the crystal's structure and ground state.", "Without a U, r²SCAN can turn an insulating oxide or halide with moments into a metal.", "The magnetic orders were compared without spin–orbit coupling, which is strong on Ir, and can change which is lowest.", "r²SCAN can give a metal moments that are too large, or that the real one lacks, and can choose the wrong order."], "caution": "Some of these results are doubtful; see the notes after them.", "structure": {"cell": {"a": 5.34, "c": 9.727}, "sites": [["Bi", "2b", 0, 0, 0], ["Sn", "2c", "1/3", "2/3", 0.25], ["Ir", "2d", "2/3", "1/3", 0.25], ["O", "12i", 0.0148, 0.3715, 0.6389]], "relaxed_in": "r²SCAN", "starting_structure": "a calculated one from the Alexandria database"}, "values": {"sites": {"Bi": {"Vzz_1e21_V_per_m2": -12.6, "asymmetry": 0.0, "Vzz_axis": "along c", "isotope": "209Bi", "quadrupole_coupling_size_MHz": 128, "highest_NQR_line_MHz": 21.4}, "Sn": {"Vzz_1e21_V_per_m2": 6.77, "asymmetry": 0.0}, "Ir": {"Vzz_1e21_V_per_m2": null}, "O": {"Vzz_1e21_V_per_m2": -8.03, "asymmetry": 0.57, "isotope": "17O", "quadrupole_coupling_size_MHz": 4.97, "highest_NQR_line_MHz": 1.41}}}, "ground_state": {"method": "r²SCAN", "program": "dft", "energy_above_hull_meV_per_atom": 72, "magnetic_order": "ferromagnetic"}, "notes_on_the_results": {"notes": ["In 10²¹ V/m², Vzz comes out as +0.09 (asymmetry 0.72) at Ir. That isn't given as a value, since it changes much with the k-points.", "By Löwdin's projections, Bi's p orbital along the axis of Vzz holds 0.53 electrons, and the two across it 0.47 each on average. These counts move charge from anions to cations, so they compare only between sites with like neighbours, and to about 0.03 electron. In our tests an imbalance of under 0.2 electron followed the gradient poorly.", "At Sn and O, a coarser mesh of k-points may change the gradient by up to a quarter, or by 0.04 × 10²¹ V/m² where it is small."]}, "run_times": {"this_property": ["r²SCAN single point with electric field gradients, 2 runs (18 atoms, spin-polarised, 800 eV cutoff): 2.4 min (360 k-points) and 4.1 min (768 k-points) on 16 vCPUs (AMD EPYC).", "r²SCAN single point (18 atoms, 360 k-points, spin-polarised): 67 s on 16 vCPUs (AMD EPYC).", "Together these used 2.0 vCPU-hours."]}}